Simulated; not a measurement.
{"formula": "Ba3Sc2MoO9", "space_group": "P-3m1", "property": "lattice thermal conductivity", "of": {"temperature_K": 600}, "method": {"name": "the phonons' Boltzmann equation with three-phonon, four-phonon and isotope scattering, and wave-like tunnelling between branches, on forces from r²SCAN", "program": "The DFT code, phono3py 4.13 and FourPhonon 1.3, with our own scripts for the force constants", "known_error": "In our test of r²SCAN near 300 K on 7 crystals with such strongly damped phonons, it was typically a factor of 1.4 from the measured value, and mostly too low."}, "notes": ["The crystal is taken as perfectly ordered, and any mixing of its elements on one kind of site, as in a solid solution, would usually lower the conductivity, and greatly if their masses differ widely.", "The conductivity is a mean over directions, for the perfect lattice as it is at 0 K, whether or not that survives to this temperature.", "The force constants were fitted to the forces in 84 randomly displaced supercells, with Born charges found by perturbation theory with r²SCAN.", "The strongest bonds set the cubic forces' share, which says little of a loosely held atom.", "The carriers' medians are weighted by the heat that each mode carries, and that of the free path needn't be the product of the other two. These medians follow whichever modes still carry the heat, so more scattering can raise them.", "Branches are counted from the lowest at each wavevector.", "The phonons' mesh has 567 wavevectors, and a listed mode's share of the heat is that of all its equivalent wavevectors together. The modes nearest Γ also stand for the longer waves that the mesh misses, so their shares, and those of the lowest frequencies, depend on the mesh.", "Tunnelling between branches is in the conductivity, and is left out of the shares of the heat and of the medians.", "An element's sites are numbered in the order in which the structure lists them.", "Wavevectors q are in the reciprocal axes of the conventional cell.", "The remaining notes are on the crystal's structure and ground state.", "The gap in r²SCAN is typically 20 to 30% too narrow, by our tests."], "caution": "Some of these results are doubtful; see the notes after them.", "structure": {"cell": {"a": 5.819, "c": 7.14}, "sites": [["Ba", "1a", 0, 0, 0], ["Ba", "2d", "1/3", "2/3", 0.326], ["Sc", "2d", "1/3", "2/3", 0.8433], ["Mo", "1b", 0, 0, 0.5], ["O", "3e", 0.5, 0, 0], ["O", "6i", 0.157, 0.843, 0.6545]], "relaxed_in": "r²SCAN", "starting_structure": "a guess, made by putting other elements into another crystal's structure, and relaxing or resizing it with learned potentials"}, "values": {"conductivity_W_per_m_K": 2.7, "conductivity_by_axis_W_per_m_K": {"a": 2.6, "b": 2.6, "c": 2.7}, "isotopically_pure_conductivity_W_per_m_K": 2.7, "conductivity_in_100_nm_grains_W_per_m_K": 2.3, "frequency_below_which_heat_is_carried_in_100_nm_grains_cm-1": {"50%": 85, "90%": 321}, "percent_of_heat_by_the_lowest_three_branches_in_100_nm_grains": 51, "lattice_thermal_diffusivity_mm2_per_s": 0.95, "isochoric_heat_capacity_MJ_per_m3_K": 2.8, "heat_carriers": {"median_free_path_nm": 9.5, "median_speed_km_per_s": 3.0, "median_lifetime_ps": 2.9, "percent_of_heat_capacity_that_carries_half_the_heat": 0.77}, "frequency_below_which_heat_is_carried_cm-1": {"50%": 65, "90%": 307}, "percent_of_heat_by_frequency_cm-1": {"0 to 50": 36, "50 to 100": 27, "100 to 150": 8, "150 to 200": 9, "200 to 250": 6, "250 to 300": 4, "300 to 350": 6, "over 350": 5}, "percent_of_heat_by_branch": {"1": 18, "2": 21, "3": 22, "4": 1, "5": 1, "6": 1, "7 to 45": 38}, "modes_that_carry_the_most_heat": [{"branch": 3, "at": "q = (1/9, 0, 0)", "equivalent_wavevectors": 6, "frequency_cm-1": 48, "speed_km_per_s": 6.1, "lifetime_ps": 12, "percent_of_heat": 8.4}, {"branch": 2, "at": "q = (1/9, 0, 0)", "equivalent_wavevectors": 6, "frequency_cm-1": 28, "speed_km_per_s": 3.6, "lifetime_ps": 16, "percent_of_heat": 4.0}, {"branch": 3, "at": "q = (0, 0, 1/7)", "equivalent_wavevectors": 2, "frequency_cm-1": 43, "speed_km_per_s": 6.2, "lifetime_ps": 15, "percent_of_heat": 3.7}, {"branch": 1, "at": "q = (1/9, 0, 0)", "equivalent_wavevectors": 6, "frequency_cm-1": 27, "speed_km_per_s": 3.5, "lifetime_ps": 15, "percent_of_heat": 3.6}, {"branch": 3, "at": "q = (1/9, 0, 1/7)", "equivalent_wavevectors": 6, "frequency_cm-1": 62, "speed_km_per_s": 5.5, "lifetime_ps": 6.0, "percent_of_heat": 2.9}, {"branch": 1, "at": "q = (0, 1/9, 1/7)", "equivalent_wavevectors": 6, "frequency_cm-1": 37, "speed_km_per_s": 3.4, "lifetime_ps": 14, "percent_of_heat": 2.7}, {"branch": 2, "at": "q = (0, 1/9, 1/7)", "equivalent_wavevectors": 6, "frequency_cm-1": 37, "speed_km_per_s": 3.5, "lifetime_ps": 14, "percent_of_heat": 2.7}, {"branch": 2, "at": "q = (1/9, 0, 1/7)", "equivalent_wavevectors": 6, "frequency_cm-1": 37, "speed_km_per_s": 3.5, "lifetime_ps": 13, "percent_of_heat": 2.6}], "heat_capacity_weighted_anharmonic_linewidth_percent_of_frequency": 5.2, "cubic_forces_at_classical_thermal_displacements_percent_of_harmonic": 20, "four_phonon_percent_of_heat_carrying_phonons_scattering": 15, "tunnelling_percent_of_conductivity": 26}, "ground_state": {"method": "r²SCAN", "program": "dft", "energy_above_hull_meV_per_atom": 0, "magnetic_order": "none"}, "notes_on_the_results": {"notes": ["The conductivity would be 15% higher without four-phonon scattering, and unchanged in the relaxation-time approximation.", "Our own correction for the longest sound waves, which phono3py's mesh samples poorly, gives 11% of the conductivity.", "The grains' walls are taken to scatter every phonon. The conductivity in grains includes 0.70 W/(m K) of tunnelling, which was calculated again with the walls' scattering added to the modes' widths.", "Tunnelling isn't calculated again for the mean values without four-phonon scattering and with one isotope of each element, but is held at 0.70 W/(m K).", "By the fitted force constants, the lowest optical mode at Γ is 95 cm⁻¹, moving the atoms mostly along c, with 96% of its kinetic energy on Ba (61% on Ba1 and 35% on Ba2); and the lowest mode of the waves that double the cell, at A, is 70 cm⁻¹, moving the atoms mostly perpendicular to c, with 84% of its kinetic energy on Ba (54% on Ba1 and 30% on Ba2) and 11% on Sc. A mode can be low because its atoms are heavy, so these shares needn't show which atom is held most loosely.", "At 600 K its phonons are strongly damped. Heat then also shifts their frequencies, which is left out, and can change the value by a third or more.", "A separate calculation of its harmonic spectrum, by frozen waves, found no imaginary mode at its own wavevectors."]}, "run_times": {"this_property": ["Drawing of randomly displaced supercells: 2 s on 4 vCPUs (AMD EPYC).", "r²SCAN single point, 72 runs: from 9 s (75 atoms, 4 k-points) to 19 s (75 atoms, 9 k-points) on 16 vCPUs (AMD EPYC), summing to 14 min.", "r²SCAN single point, 16 runs (45 atoms): from 18 s (6 k-points) to 27 s (2×2×2 k-mesh) on 4 vCPUs (AMD EPYC), summing to 6.2 min.", "r²SCAN DFPT permittivity and Born charges with their ground state (15 atoms, 100 k-points, further k-points of its own for the field's response): 17 s on 16 vCPUs (AMD EPYC).", "phono3py and FourPhonon, phonon Boltzmann transport with three-phonon scattering and randomly sampled four-phonon processes, after a fit of force constants to given forces (15 atoms, 567 three-phonon q-points): 6.0 min on 16 vCPUs (AMD EPYC).", "Together these used 5.8 vCPU-hours."]}}